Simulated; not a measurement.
{"formula": "K2TiS3", "space_group": "C2/c", "property": "band gap", "method": {"name": "HSE06, without phonons or spin–orbit coupling, but for the values that name the coupling", "program": "dft", "known_error": "In our tests on 150 semiconductors to which it gave 1 to 4 eV, HSE06 missed the measured gap by 0.3 eV on average, and was up to about 1 eV too narrow in ionic ones."}, "notes": ["Coordinates of k are in the reciprocal axes of the conventional cell."], "values": {"band_gap_eV": 2.12, "gap_type": "direct", "valence_top_at": "zone-boundary point k = (1, 0, 0)", "conduction_bottom_at": "zone-boundary point k = (1, 0, 0)", "least_direct_gap_eV": 2.12, "band_gap_with_spin_orbit_eV": 2.12}, "structure": {"cell": {"a": 11.555, "b": 8.312, "c": 6.493, "beta": 93.18}, "sites": [["K", "8f", 0.1576, 0.1659, 0.2234], ["Ti", "4e", 0, 0.5849, 0.25], ["S", "4e", 0, 0.8505, 0.25], ["S", "8f", 0.1398, 0.4862, 0.4999]], "relaxed_in": "r²SCAN+rVV10", "starting_structure": "a calculated one from the Materials Project"}, "ground_state": {"method": "r²SCAN+rVV10", "program": "dft", "energy_above_hull_meV_per_atom": 0, "band_gap_eV": 1.43, "magnetic_order": "none"}, "notes_on_the_results": {"notes": ["Spin–orbit coupling doesn't change the gap in r²SCAN on this structure, and so is taken not to change HSE06's."]}, "run_times": {"this_property": ["HSE06 single point with band energies (12 atoms, 50 k-points, bands at 2 k-points): 22 s on 16 vCPUs (AMD EPYC).", "r²SCAN single point, 2 runs (12 atoms): 10 s (30 k-points) and 11 s (144 k-points) on 4 vCPUs (AMD EPYC).", "r²SCAN single point with band energies (12 atoms, 30 k-points, bands at 75 k-points): 8 s on 16 vCPUs (AMD EPYC).", "r²SCAN single point with band energies (12 atoms, 30 k-points, bands at 5 k-points): 9 s on 4 vCPUs (AMD EPYC).", "r²SCAN+SOC single point with band energies (12 atoms, 30 k-points, with a search for the band edges over many further k-points): 12 s on 16 vCPUs (AMD EPYC).", "Together these used 13 vCPU-minutes.", "Of these, the runs added for a study of the band edges with spin–orbit coupling (methods run: r²SCAN, r²SCAN+SOC) used 7.3 vCPU-minutes.", "A calculation may also rest on runs that weren't added for it."]}}